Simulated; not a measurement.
{"formula": "Ba3PtGa2", "space_group": "C2/c", "property": "electric field gradients and quadrupole couplings", "method": {"name": "r²SCAN", "program": "dft", "known_error": "These runs use's own PAW data, which differ from the ground state's."}, "notes": ["The gradients are for atoms at rest. Vzz is the tensor's principal value of largest size. A coupling is the size of eQVzz/h, for the isotope's tabulated quadrupole moment Q (Stone, IAEA, INDC(NDS)-0833, 2021). A site's number counts its element's sites in the structure's order.", "Spin–orbit coupling is left out, which can move the gradients at and beside Pt. In our tests it moved some heavy elements' by next to nothing, and Bi's in Bi₂Se₃ by over half.", "We haven't compared a gradient at Pt with measurement, so the known error doesn't cover it."], "caution": "Some of these results are doubtful; see the notes after them.", "values": {"sites": {"Ba1": {"Vzz_1e21_V_per_m2": 5.48, "asymmetry": 0.02, "isotope": "137Ba", "quadrupole_coupling_size_MHz": 31.3, "highest_NQR_line_MHz": 15.6}, "Ba2": {"Vzz_1e21_V_per_m2": -8.48, "asymmetry": 0.55, "isotope": "137Ba", "quadrupole_coupling_size_MHz": 48.4, "highest_NQR_line_MHz": 25.4}, "Pt": {"Vzz_1e21_V_per_m2": -39.8, "asymmetry": 0.28, "Vzz_axis": "at 22° to its shortest bond (to Ga)"}, "Ga": {"Vzz_1e21_V_per_m2": -8.13, "asymmetry": 0.2, "isotope": "69Ga", "quadrupole_coupling_size_MHz": 33.6, "highest_NQR_line_MHz": 16.9}}}, "structure": {"cell": {"a": 10.643, "b": 11.067, "c": 6.997, "beta": 104.19}, "sites": [["Ba", "4e", 0, 0.0877, 0.25], ["Ba", "8f", 0.1602, 0.392, 0.0609], ["Pt", "4e", 0, 0.7948, 0.25], ["Ga", "8f", 0.167, 0.289, 0.5832]], "relaxed_in": "r²SCAN", "starting_structure": "a calculated one from the Alexandria database"}, "ground_state": {"method": "r²SCAN", "program": "dft", "energy_above_hull_meV_per_atom": 29, "magnetic_order": "none"}, "notes_on_the_results": {"notes": ["By Löwdin's projections in the DFT code, Pt's d orbitals hold 9.09 electrons, and dxy + dx²−y² − (dxz + dyz)/2 − dz² is +0.13, with z along the axis of Vzz. These counts move charge from anions to cations, so they compare only between sites with like neighbours, and to about 0.03 electron. A positive imbalance makes Vzz more positive, but uneven p orbitals, which aren't counted, often outweigh it.", "The gradient at Pt is what is left of large parts that cancel.", "At Ba1, Ba2 and Ga, a coarser mesh of k-points may change the gradient by up to a quarter, or by 0.04 × 10²¹ V/m² where it is small."]}, "run_times": {"this_property": ["r²SCAN single point with electric field gradients (12 atoms, 480 k-points): 75 s on 4 vCPUs (Intel Xeon).", "r²SCAN single point with electric field gradients on a coarser k-mesh as a check (12 atoms, 240 k-points): 73 s on 4 vCPUs (Intel Xeon).", "r²SCAN single point (12 atoms, 240 k-points): 25 s on 16 vCPUs (AMD EPYC).", "Together these used 17 vCPU-minutes."]}}